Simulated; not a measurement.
{"formula": "Sn3O4", "space_group": "P4_2/mbc", "property": "Mössbauer parameters", "of": {"nucleus": "119Sn"}, "method": {"name": "r²SCAN", "program": "dft", "known_error": "In our tests its isomer shifts missed 27 measured ones by 0.12 mm/s on average, and its splittings were typically a quarter off, and too large for tin(II)."}, "notes": ["The parameters are for atoms at rest. Velocities are for the γ ray of 23.87 keV. The splitting has the sign of eQVzz, for the excited level's tabulated quadrupole moment Q of −132 mb (Stone, IAEA, INDC(NDS)-0833, 2021). A site's number counts its element's sites in the structure's order.", "The isomer shift is against CaSnO₃ or SnO₂, from the density at the nucleus by a straight line that is fitted to the measured shifts of 27 sites. How well it ranks similar crystals hasn't been tested.", "Spin–orbit coupling is left out, which can move the gradients at and beside Sn. In our tests it moved some heavy elements' by next to nothing, and Bi's in Bi₂Se₃ by over half.", "The remaining notes are on the crystal's structure and ground state.", "The gap in r²SCAN is typically 20 to 30% too narrow, by our tests."], "structure": {"cell": {"a": 8.679, "c": 6.221}, "sites": [["Sn", "4d", 0, 0.5, 0.25], ["Sn", "8h", 0.1482, 0.1657, 0], ["O", "8g", 0.3314, 0.8314, 0.25], ["O", "8h", 0.1002, 0.6245, 0]], "relaxed_in": "r²SCAN", "starting_structure": "a guess, made by putting other elements into another crystal's structure, and relaxing or resizing it with learned potentials"}, "values": {"sites": {"Sn1": {"isomer_shift_mm_per_s": 0.2, "quadrupole_splitting_mm_per_s": -0.4, "Vzz_1e21_V_per_m2": 4.88, "asymmetry": 0.07, "Vzz_axis": "at right angles to c"}, "Sn2": {"isomer_shift_mm_per_s": 3.07, "quadrupole_splitting_mm_per_s": 1.82, "Vzz_1e21_V_per_m2": -21.5, "asymmetry": 0.32, "Vzz_axis": "at right angles to c"}}, "mean_isomer_shift_mm_per_s": 2.11}, "ground_state": {"method": "r²SCAN", "program": "dft", "energy_above_hull_meV_per_atom": 38, "magnetic_order": "none"}, "notes_on_the_results": {"notes": ["By Löwdin's projections, Sn1's valence shell holds 0.84 s and 1.50 p electrons, of which the p orbital along the axis of Vzz holds 0.49 electrons, and the two across it 0.50 each on average; Sn2's valence shell holds 1.67 s and 1.42 p electrons, of which the p orbital along the axis of Vzz holds 0.66 electrons, and the two across it 0.38 each on average. These counts move charge from anions to cations, so they compare only between sites with like neighbours, and to about 0.03 electron. In our tests such counts followed large changes of a gradient, but not always those of about 10%. In a few test crystals an s electron was worth about +3.6 mm/s of shift, and a p electron −0.4.", "The remaining notes are on the crystal's structure and ground state.", "The crystal's relaxation began in space group Pbam with 28 atoms in the primitive cell, and ended within 0.03 Å of the higher symmetry of space group P4_2/mbc."]}, "run_times": {"this_property": ["r²SCAN single point with electric field gradients (28 atoms, 72 k-points): 9 s on 16 vCPUs (AMD EPYC).", "r²SCAN single point (28 atoms, 72 k-points): 19 s on 16 vCPUs (AMD EPYC).", "Together these used 7.5 vCPU-minutes."]}}